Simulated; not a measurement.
{"formula": "Sb3Te2S", "space_group": "P-3m1", "property": "relaxed structure and formation energy", "method": {"name": "r²SCAN+rVV10", "program": "dft", "known_error": "On layered crystals in our tests, it missed measured formation enthalpies by 0.08 eV per atom and volumes by 1.9% on average. Its competing phases and elements may have used any of our builds. Put on one zero, their energies agreed within 0.13 meV per atom in nine of ten, but about one magnetic run in fifty ended in another state."}, "notes": ["The values with spin–orbit coupling rest on a further run, with no atom moved. All the others leave it out.", "The hull is built from a list of measured and predicted phases of these elements, in the same method. Most of those were relaxed by a learned potential and then loosely by DFT, which in a few left the potential's cell as it was.", "A label such as Sb1 counts that element's sites, in the structure's order.", "The formation energy is relative to rhombohedral Sb, trigonal Te and orthorhombic S₈.", "Our list of phases has no other structure of this formula, so none was compared.", "Its two gaps alone don't show whether spin–orbit coupling has inverted the bands."], "caution": "Some of these results are doubtful; see the notes after them.", "structure": {"cell": {"a": 4.177, "c": 24.051}, "sites": [["Sb", "2c", 0, 0, 0.1378], ["Sb", "2d", "1/3", "2/3", 0.2746], ["Sb", "2d", "1/3", "2/3", 0.5328], ["Te", "2c", 0, 0, 0.347], ["Te", "2d", "1/3", "2/3", 0.0657], ["S", "2d", "1/3", "2/3", 0.7936]], "relaxed_in": "r²SCAN+rVV10", "before_relaxation": {"source": "a calculated one, made by putting other elements into a structure from the Materials Project or the Crystallography Open Database and relaxing it with the learned potential PET-OMat", "space_group": "P-3m1", "cell": {"a": 4.237, "c": 25.009}, "sites": [["Sb", "2c", 0, 0, 0.1459], ["Sb", "2d", "1/3", "2/3", 0.2774], ["Sb", "2d", "1/3", "2/3", 0.5314], ["Te", "2c", 0, 0, 0.3465], ["Te", "2d", "1/3", "2/3", 0.0771], ["S", "2d", "1/3", "2/3", 0.7881]]}}, "values": {"formation_energy_eV_per_atom": -0.151, "energy_above_hull_meV_per_atom": 10, "cohesive_energy_eV_per_atom": 2.9, "band_gap_eV": 0.0, "states_at_fermi_level_per_eV_per_atom": 0.003, "unenhanced_sommerfeld_coefficient_mJ_per_K2_per_mol_of_atoms": 0.008, "density_g_per_cm3": 5.96, "volume_Å3_per_atom": 30.28, "magnetic_order": "none", "formation_energy_with_spin_orbit_eV_per_atom": -0.143, "band_gap_with_spin_orbit_eV": 0.07, "dimensions_of_bonding": 2, "is_polar": false, "nearest_neighbours_Å": {"Sb–Sb": 2.88, "Sb–S": 2.92, "Sb–Te": 2.97}, "neighbours": {"Sb1": "3 S at 2.92 Å and 3 Te at 2.97 Å", "Sb2": "3 S at 2.92 Å and 3 Te at 2.97 Å", "Sb3": "3 Sb at 2.88 Å [trigonal pyramid]", "Te1": "3 Sb at 2.97 Å", "Te2": "3 Sb at 2.97 Å", "S": "6 Sb at 2.92 Å"}, "lowest_mixture_of_other_formulas": [{"formula": "Sb8Te9", "space_group": "R-3m", "share_of_atoms": 0.63, "formation_energy_eV_per_atom": -0.115}, {"formula": "Sb2S3", "space_group": "Pnma", "share_of_atoms": 0.278, "formation_energy_eV_per_atom": -0.319, "structure_is_from": "the Materials Project"}, {"formula": "Sb", "share_of_atoms": 0.093}], "energy_above_that_mixture_meV_per_atom": 10}, "notes_on_the_results": {"notes": ["DFT reaches this structure both by itself and after a learned potential has taken the relaxation's first steps. No distortion of lower symmetry was looked for, except any that an order of spins or orbitals brings, so the crystal may be unstable against one.", "The states at the Fermi level are averaged over about 0.1 eV. The mesh of k-points doesn't resolve so few, so they and the Sommerfeld coefficient are only rough.", "Through their 3 Te and 3 S, Sb1 and Sb2 each share edges with 9 Sb, and corners with 3 Sb (Sb–S–Sb 180°).", "The strongest bonds, judged by their lengths, form layers, and the shortest contact between those is Sb–Te at 3.76 Å.", "No moments survive from a start with parallel spins.", "Any gap is under 0.05 eV, as the valence and conduction bands touch or nearly do. They are at most 0.01 eV apart.", "Its bands, in r²SCAN+rVV10, touch or overlap only slightly, and that functional can close a real gap."]}, "run_times": {"relaxation_and_ground_state": ["r²SCAN+rVV10 single point, 4 runs (12 atoms): from 7 s (36 k-points, light settings) to 13 s (36 k-points, spin-polarised) on 4 vCPUs (AMD EPYC), summing to 41 s.", "r²SCAN+rVV10 relaxation, 2 runs (12 atoms): 14 s (98 k-points, 9 steps) and 16 s (144 k-points, 7 steps) on 16 vCPUs (AMD EPYC).", "r²SCAN+rVV10 relaxation (12 atoms, 27 k-points, 6 steps): 13 s on 4 vCPUs (AMD EPYC).", "r²SCAN+rVV10 single point with band energies, 4 runs (12 atoms, 144 k-points): from 6 s (bands at 10 k-points) to 25 s (bands at 234 k-points) on 16 vCPUs (AMD EPYC), summing to 50 s.", "r²SCAN+rVV10 single point with band energies (12 atoms, 144 k-points, bands at 9 k-points): 12 s on 4 vCPUs (AMD EPYC).", "r²SCAN+rVV10 single point with density of states (12 atoms, 98 k-points, 784-point k-mesh for the density of states): 15 s on 16 vCPUs (AMD EPYC).", "r²SCAN+rVV10+SOC single point with density of states (12 atoms, 98 k-points, 784-point k-mesh for the density of states): 3.1 min on 16 vCPUs (AMD EPYC).", "r²SCAN+rVV10+SOC single point with band energies, 2 runs (12 atoms, 98 k-points): 18 s (bands at 10 k-points) and 22 s (with a search for the band edges over many further k-points) on 16 vCPUs.", "Together these used 91 vCPU-minutes."]}}